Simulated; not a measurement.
{"formula": "Ba5Ge3F", "space_group": "I4/mcm", "property": "Bader charges", "method": {"name": "r²SCAN, with Bader's analysis of the density", "program": "our DFT code", "known_error": "In our tests on over 100 crystals, our DFT code's and VASP's mean charges of an element differed by 0.01 e in the median, and by about 0.3 e at most, in perchlorates, where our DFT code's match a calculation with all the electrons."}, "notes": ["Sites are numbered by element in the order of the structure's list, and are given only where an element's atoms differ by 0.05 e or more.", "A Bader charge is not an oxidation state: in a salt it's usually smaller, and in an alloy it also counts how the atoms share the space.", "Our own script averages the atoms' charges, and gives any maximum of the density on a bond between two like atoms of a non-metal or metalloid to those atoms.", "Electrons between the atoms, as in an electride, count as an atom's unless the density has a maximum there."], "structure": {"cell": {"a": 8.528, "c": 16.585}, "sites": [["Ba", "4c", 0, 0, 0], ["Ba", "16l", 0.1708, 0.6708, 0.1498], ["Ge", "4a", 0, 0, 0.25], ["Ge", "8h", 0.395, 0.895, 0], ["F", "4b", 0, 0.5, 0.25]], "relaxed_in": "r²SCAN", "starting_structure": "a calculated one from the Alexandria database"}, "values": {"mean_charges_e": {"Ba": 1.19, "Ge": -1.7, "F": -0.89}, "charges_of_unlike_sites_e": {"Ba1": 1.1, "Ba2": 1.22, "Ge1": -2.11, "Ge2": -1.49}, "mean_basin_volumes_Å3": {"Ba": 30.8, "Ge": 43.8, "F": 16.2}}, "ground_state": {"method": "r²SCAN", "program": "our DFT code", "energy_above_hull_meV_per_atom": 11, "magnetic_order": "none"}, "run_times": {"this_property": ["Our DFT code, r²SCAN single point with Bader charges (18 atoms, 147 k-points): 16 s on 16 vCPUs (AMD EPYC)."]}}